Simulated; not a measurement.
{"formula": "AgTe", "space_group": "Pnma", "property": "each d shell's own U and V, and the gap and moments with them", "method": {"name": "linear response for U and V, starting from the crystal as relaxed in r²SCAN+rVV10", "program": "dft", "settings": {"element": "Ag"}, "run_in": "PBEsol+U+V", "as_run": ["Linear response in the DFT code, in PBEsol, gives this crystal no U. Ag has a full d shell, with every orbital at least 97% filled, and a full shell barely responds to a shift of its levels, so that a U from it would mean nothing."], "in_general": "U, the repulsion within a d shell, and V, that with the ligands' p shells, come from their occupations' response to shifted levels, self-consistently in PBEsol, on the ground state's structure and magnetic order. A U belongs to its functional and orbitals, here the 2+ ions'. Gaps missed measured ones by 0.7 eV on average. A 3d oxide's valence top can be falsely O p, as in LiCoO₂. The DFT code calculates the states, their responses and each U and V. Our own scripts take means, gaps and orbitals' shares from its outputs, and the middle of any V that it gives only as a range."}, "structure": {"cell": {"a": 19.889, "b": 8.942, "c": 4.656}, "sites": [["Ag", "4c", 0.0579, 0.25, 0.2106], ["Ag", "4c", 0.3457, 0.25, 0.2152], ["Ag", "8d", 0.0688, 0.0039, 0.6088], ["Te", "4c", 0.2402, 0.25, 0.8106], ["Te", "4c", 0.4747, 0.25, 0.7989], ["Te", "8d", 0.1586, 0.0227, 0.069]], "relaxed_in": "r²SCAN+rVV10", "starting_structure": "a measured one from the Crystallography Open Database"}, "values": {"mean_U_by_linear_response_in_eV": null, "mean_V_to_the_ligands_by_linear_response_in_eV": null, "band_gap_by_PBEsol+U+V_in_eV": null, "largest_moment_of_an_atom_by_PBEsol+U+V_in_μB": null, "d_share_of_the_valence-band_top_by_PBEsol+U+V_in_%": null}, "notes_on_the_results": {"notes": ["Linear response in the DFT code, in PBEsol, gives this crystal no U. Ag has a full d shell, with every orbital at least 97% filled, and a full shell barely responds to a shift of its levels, so that a U from it would mean nothing."]}, "run_times": {"this_calculation": ["PBEsol+U+V ground state (32 atoms, 4 k-points): 11 s on 60 vCPUs (AMD EPYC)."]}}